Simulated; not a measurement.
{"formula": "HgGa2Se2S2", "space_group": "C2", "property": "effective masses", "method": {"name": "r²SCAN+rVV10 without spin–orbit coupling or phonons, as the bare bands' conductivity masses, averaged over each edge's carriers at 300 K", "program": "The DFT code and BoltzTraP2 26.3.1", "known_error": "In our tests against HSE06 with spin–orbit coupling, r²SCAN's mean masses were 8% off for the electrons of 12 semiconductors and 13% off for the holes of nine, which were mostly too light."}, "notes": ["A carrier's mass is the harmonic mean over directions.", "The distance to the next band is the least at one k-point, among the states within 0.1 eV of the edge.", "Spin–orbit coupling on its heavy atoms can change the masses markedly.", "The remaining notes are on the crystal's structure and ground state.", "The gap in r²SCAN+rVV10 is typically 20 to 30% too narrow, by our tests."], "values": {"electron_mass_mₑ": 0.19, "electron_masses_by_direction_mₑ": {"at 15° from the normal to the ab plane": 0.15, "at 15° from a": 0.18, "along b": 0.26}, "electron_density_of_states_mass_mₑ": 0.18, "effective_density_of_conduction_states_at_300_K_per_cm3": 2e+18, "conduction_bottom_at": "Γ", "distance_to_the_next_conduction_band_eV": 1.61, "hole_mass_mₑ": 0.63, "hole_masses_by_direction_mₑ": {"at 13° from c": 0.4, "along b": 0.85, "at 13° from the normal to the bc plane": 0.95}, "hole_density_of_states_mass_mₑ": 0.66, "effective_density_of_valence_states_at_300_K_per_cm3": 1.3e+19, "valence_top_at": "Γ", "distance_to_the_next_valence_band_eV": 0.07}, "structure": {"cell": {"a": 7.899, "b": 10.464, "c": 5.607, "beta": 133.72}, "sites": [["Hg", "2a", 0, 0, 0], ["Ga", "2a", 0, 0.4978, 0], ["Ga", "2b", 0, 0.256, 0.5], ["Se", "4c", 0.2172, 0.6425, 0.4627], ["S", "4c", 0.2245, 0.3644, 0.991]], "relaxed_in": "r²SCAN+rVV10", "starting_structure": "a calculated one from the Open Quantum Materials Database"}, "ground_state": {"method": "r²SCAN+rVV10", "program": "dft", "energy_above_hull_meV_per_atom": 3, "magnetic_order": "none"}, "run_times": {"this_property": ["r²SCAN+rVV10 single point with band energies (7 atoms, 60 k-points, bands at 93 k-points): 34 s on 4 vCPUs (Intel Xeon).", "r²SCAN+rVV10 single point with band energies, 4 runs (7 atoms, 60 k-points): from 6 s (bands at 320 k-points) to 24 s (bands at 267 k-points) on 16 vCPUs, summing to 69 s.", "BoltzTraP2, band interpolation and Boltzmann transport (7 atoms, 4 bands, 626 irreducible k-points): 6 s on 4 vCPUs (Intel Xeon).", "Together these used 21 vCPU-minutes."]}}